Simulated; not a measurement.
{"film": "amorphous Ga–Zn oxide (Ga:Zn = 5:1)", "defect": "one H in an oxygen vacancy", "series": "Single H atoms in oxygen vacancies in amorphous Ga–Zn oxide (Ga:Zn = 5:1), from site to site", "method": "Plane-wave PAW DFT in our DFT code, at the one k-point (¼, ¼, ¼) and at the film's own fixed lattice. r²SCAN found the structures, with the middle of a smooth cutoff at 330 eV in the searches and then at 540 eV. HSE06, DD-PBE0 and HISS are single points at those structures, at 510 eV. DD-PBE0 has 1/ε∞ = 0.309 of exact exchange, by the film's calculated ε∞, and HISS is a double range-separated hybrid. An even number of electrons was relaxed without spin, and then tested for a lower magnetic state in r²SCAN, but in the hybrids only at saddles with a narrow gap. \"HSE06, relaxed\" is no single point, but has each structure converged again in HSE06. At each charge DFT relaxed starting structures about the site, and for a full shell that stayed there a learned potential proposed more. The lowest form at the site was taken, which needn't be the lowest in the cell. Where hops were searched, it then settled, step by step, into any lower minimum that it reaches with its electrons kept, either over less than 0.2 eV or, if that minimum is no hop away, by a way no higher than its lowest hop. Values are for the settled form unless they say otherwise. Only forms with the H on metal were searched, and a hydroxyl beside trapped electrons may lie lower. Further electrons count as the defect's if a metal within 4.2 Å of the H has a good share of them, so their trap may be a new bond beside it. Some starts at −1 moved metals or an O by 1 to 3 Å to make room for one, and how fast such a form arises is unknown. The learned potential followed up only the first round of those starts, and only where that gave a new or lower form. A formation energy has the Fermi level at the conduction edge, counts O from ½O₂ and H from ½H₂ at rest, and has Kumagai and Oba's correction for a charge's images. A level (q/q′) is the Fermi level at which those charges tie. Levels are counted from the same method's conduction edge in the perfect cell, with its atoms at rest, so a negative one is in the gap and a positive one in the band. That edge is at Γ, from a 2×2×2 mesh. Electrons that spread over more than a quarter of the atoms are the band's, and give no value. Atoms' shares and charges, lengths and harmonic wavenumbers are r²SCAN's. A free energy adds the ideal gas and three modes for each atom that comes or goes, and no other change in the film's vibrations or edges. To see whether the glass itself had relaxed, each full shell's form was undone, with any missing O put back in the best of up to 25 holes. A form one hop away wasn't, and may include such a gain. It's the end of one of the lowest few hops, and others may end lower. In, Ga and Zn count as bonded to O within 2.65, 2.35 and 2.5 Å, and to H within 2.45, 2.2 and 2.25. A bond to O is broken or made if it passes that by 0.15 Å on both sides. Coordinates are in Å from the O, the vacant site, the H or the middle of two H.", "film's_making": "The film is modelled by 8 cubic, periodic and stoichiometric cells of 174 atoms, with no surface and no hydrogen of their own. A learned potential cooled each from a melt, at 10 K/ps from 1,900 to 700 K, at no pressure. r²SCAN relaxed the cells to zero pressure, though a cube keeps a shear stress of about 1 GPa, and aged them: it put a vacancy (neutral, and +2) or a proton at each O, or a hydride beside each metal atom, relaxed, undid that and relaxed again, and kept any form that was over 0.04 eV lower with no O–O or metal–metal bond. A wider search can still find lower ones. A sputtered or ALD film isn't made so, and its structure may differ.", "known_errors": "At 34 sites r²SCAN's search was repeated with twice the effort and another seed. Of their 60 forms, 49 kept their energy within 0.05 eV. Seven came out lower, by up to 0.4 eV (about 30% of r²SCAN's gap), and four higher, by up to 0.75. Forms in five compositions were relaxed again in cells eight times as large, in r²SCAN at the lower cutoff and with no new search. Some bare vacancies then gave their electrons to the band, and fell by 0.4 to 1.5 eV (30% of r²SCAN's gap or more), so the small cell can hold forms that a film wouldn't. They were all three neutral ones whose filled level lay within 0.3 eV of the conduction edge, three of 13 from there to 0.7, and seven of nine at +1 within 0.6, but none of 13 deeper forms. With electrons kept at the defect, 39 levels moved by 0.05 eV (root mean square; 4% of that gap), and 81 formation energies by 0.06, but 20 others, in which more than five atoms move over 0.5 Å, by 0.18 (15%). At the same structures, 16 r²SCAN levels differed in VASP by 0.04 eV, and 40 formation energies by 0.07 (root mean squares; 3 and 5% of the gap). From each method's conduction edge, 29 levels lay on average 0.57 eV higher in r²SCAN than in the RPA with G₀W₀'s edge, and 0.40 higher in HSE06 (19 and 14% of G₀W₀'s gap). DD-PBE0's and HISS's differed from the RPA's by 2 and 5% of it (root mean squares), though their gaps are 17% wider. Those tests were made before starts that rearrange the film were added at −1. With about twice the starts, that form's energy then stayed within 0.05 eV at 11 of 16 sites, fell at two, by up to 0.7 eV (about half of r²SCAN's gap), and rose at three, by up to 0.5. In cells eight times as large, 20 forms with two electrons trapped beside one H were relaxed again too. Five of the nine whose filled level lay over r²SCAN's conduction edge or within 0.3 eV of it gave them to the band, but none of 11 deeper ones. With their electrons kept, their levels moved by 0.05 eV (root mean square; 3% of r²SCAN's gap). ", "lab_check": "We found no measured thermodynamic level or formation energy of this defect in an amorphous film, so those and their trends with composition are unchecked. In crystalline ZnO, r²SCAN makes H on an O site a shallow donor, as is observed. Five of hydrogen's harmonic wavenumbers in crystalline ZnO and In₂O₃ were 5.3% from measured ones in r²SCAN (root mean square, with the stretches' anharmonicity taken out), which just misses our bar of 5%. This defect's two were 8% low and 5% high. HSE06's gap of amorphous InGaZnO₄ is 21% under measured ones, and DD-PBE0's and HISS's are 8 to 9% over.", "cell": {"atoms": "Ga60 Zn12 O102", "side_Å": 12.89, "film's_density_g/cm³": 5.2}, "site": "cell 2, site 108 (Ga3), an O that was chosen at random, apart from its cell's others", "that_O_in_the_perfect_film": {"its_metals_(and_how_many_O_each_has)": "Ga at 1.79 Å (4 O), Ga at 1.88 Å (4 O), Ga at 1.91 Å (5 O)", "Bader_charge_e": -1.31, "electron's_potential_energy_over_the_mean_at_O_eV": -0.79, "atoms_within_3.5_Å_xyz": "O 0.00 0.00 0.00; Ga -1.73 0.43 -0.17; Ga 1.50 0.95 -0.64; Ga 0.63 -0.47 1.74; O 2.37 0.20 0.83; O -1.10 -1.38 2.28; O -2.54 0.69 1.45; O 0.84 1.17 2.65; O 1.76 0.78 -2.38; O -2.85 -0.61 -1.18; O 1.30 -2.10 -1.95; O 1.77 2.62 0.07; O -2.32 2.09 -0.62; O -0.71 -0.25 -3.18; Ga 1.06 -0.80 -3.12; Ga 2.30 1.97 1.74"}, "cell's_gap_eV": {"r²SCAN": 2.14, "HSE06": 3.33, "DD-PBE0": 4.63, "HISS": 4.25, "HSE06, relaxed": 3.37}, "calculated_static_permittivity_in_the_correction": 11.0, "charges": [{"charge": "+1", "starting_structures": "25", "hydrogen_is": "H on metal", "hydrogen": [{"nearest_O_Å": 2.568, "its_metals": "Ga at 1.62 Å (3 O), Ga at 1.67 Å (3 O)", "Bader_charge_e": -0.46}], "from_the_chosen_site_Å": 1.33, "film's_change": {"furthest_move": "O by 1.43 Å", "move_over_0.5_Å": "7 O and 1 Ga", "bonds_broken": "4 Ga–O", "bonds_made": "3 Ga–O"}, "atoms_within_3.5_Å_xyz": "H 0.00 0.00 0.00; Ga -1.37 -0.85 0.06; Ga 1.63 -0.21 -0.33; O 2.14 1.36 0.44; O -2.48 0.39 -0.77; O 2.07 -1.46 0.89; O -2.17 -0.49 1.67; O -0.79 2.72 -0.02; O 1.90 -0.43 -2.09; O -1.34 -2.48 -0.59; Ga -1.76 2.05 -1.40; Ga 0.98 -1.77 2.34; Zn 1.07 2.97 0.27; O -0.64 1.64 -2.76; O 1.17 -0.08 3.07; Ga 2.38 1.15 2.28", "H's_wavenumbers_cm⁻¹": [2013, 914, 526], "formation_energy_eV": {"r²SCAN": 4.41, "HSE06": 4.59, "DD-PBE0": 5.23, "HISS": 5.27, "HSE06, relaxed": 4.61}, "of_which_the_images'_correction_in_r²SCAN_eV": 0.11, "a_lower_form_one_hop_away": {"hop": "from H on metal to a hydroxyl", "barrier_in_r²SCAN_eV": 0.81, "formation_energy_eV": {"r²SCAN": 3.73, "HSE06": 3.85, "DD-PBE0": 4.52, "HISS": 4.62, "HSE06, relaxed": 3.87}}, "to_add_for_a_free_energy_eV": {"note": "Those two gases can't be in equilibrium together. In H₂, water sets a far lower potential for O, which wasn't calculated."}}, {"charge": "0", "starting_structures": "11, of which 1 gave electrons to the conduction band", "hydrogen_is": "H on metal", "hydrogen": [{"nearest_O_Å": 2.441, "its_metals": "Ga at 1.71 Å (3 O), Ga at 1.78 Å (4 O)", "Bader_charge_e": -0.39}], "trapped_electrons": {"of_the_highest_filled_level": "Ga with 3 O has 24% (and gains 0.42 e), Ga with 3 O has 15% (and gains 0.45 e)", "closest_of_those_metals": "Ga–Ga at 2.74 Å, against 3.30 in the perfect film"}, "from_the_chosen_site_Å": 0.77, "film's_change": {"furthest_move": "O by 0.69 Å", "move_over_0.5_Å": "1 O", "bonds_made": "2 Ga–O"}, "trapped_electrons'_Kohn–Sham_level_eV": {"r²SCAN": -1.22, "HSE06": -1.98, "DD-PBE0": -3.18, "HISS": -2.71}, "formation_energy_eV": {"r²SCAN": 4.89, "HSE06": 4.89, "DD-PBE0": 5.02, "HISS": 5.33}}, {"charge": "−1", "starting_structures": "54, of which 5 gave electrons to the conduction band, 3 went to another place or bonding and 2 trapped their charge elsewhere in the film", "hydrogen_is": "H on metal", "hydrogen": [{"nearest_O_Å": 2.461, "its_metals": "Ga at 1.59 Å (4 O), Ga at 2.15 Å (3 O)", "Bader_charge_e": -0.43}], "trapped_electrons": {"of_the_highest_filled_level": "Ga with 3 O has 16% (and gains 0.58 e), Ga with 3 O has 15% (and gains 0.69 e)", "closest_of_those_metals": "Ga–Ga at 2.44 Å, against 3.30 in the perfect film"}, "from_the_chosen_site_Å": 1.15, "film's_change": {"furthest_move": "O by 0.70 Å", "move_over_0.5_Å": "1 O and 1 Ga", "bonds_made": "1 Ga–O"}, "atoms_within_3.5_Å_xyz": "H 0.00 0.00 0.00; Ga 0.80 0.43 1.30; Ga -1.09 1.67 -0.79; O -0.83 -0.37 2.29; O 2.30 1.22 0.16; Ga 1.25 2.20 -1.21; O -2.04 1.78 0.87; O 0.68 -2.75 0.58; O 1.64 -1.00 2.19; O -2.32 0.53 -1.73; Ga -0.37 -2.13 2.02; O 1.52 -1.02 -2.55; O 1.07 2.07 2.23; Ga -2.43 0.53 2.20", "H's_wavenumbers_cm⁻¹": [1750, 921, 657], "trapped_electrons'_Kohn–Sham_level_eV": {"r²SCAN": -1.42, "HSE06": -2.24, "DD-PBE0": -3.43, "HISS": -2.98, "HSE06, relaxed": -2.23}, "formation_energy_eV": {"r²SCAN": 3.95, "HSE06": 3.61, "DD-PBE0": 3.18, "HISS": 3.63, "HSE06, relaxed": 3.58}, "of_which_the_images'_correction_in_r²SCAN_eV": 0.16, "to_add_for_a_free_energy_eV": {"for its H, against 0.05 bar of H₂": {"100 °C": 0.32}, "note": "Those two gases can't be in equilibrium together. In H₂, water sets a far lower potential for O, which wasn't calculated."}}], "level_(+1/−1)_from_the_conduction_edge_eV": {"r²SCAN": -0.23, "HSE06": -0.49, "DD-PBE0": -1.02, "HISS": -0.82, "HSE06, relaxed": -0.52}, "that_level_with_the_lower_forms_one_hop_away_eV": {"r²SCAN": 0.11, "HSE06": -0.12, "DD-PBE0": -0.67, "HISS": -0.49, "HSE06, relaxed": -0.15}, "stable_charge_at_the_conduction_edge,_before_any_hop": {"r²SCAN": "−1", "HSE06": "−1", "DD-PBE0": "−1", "HISS": "−1", "HSE06, relaxed": "−1"}, "those_methods_agree_on_it": true, "formation_energy_of_this_site's_vacancy_with_no_H,_before_any_settling_elsewhere,_by_charge_eV": {"0": {"r²SCAN": 3.31, "HSE06": 3.13, "DD-PBE0": 3.23, "HISS": 3.44, "HSE06, relaxed": 3.13}}, "energy_of_filling_it_from_H₂,_for_each_H,_with_electrons_at_the_conduction_edge_eV": {"from charge 0 to +1": {"r²SCAN": 1.1, "HSE06": 1.46, "DD-PBE0": 2.0, "HISS": 1.83, "HSE06, relaxed": 1.48}}, "notes": ["At charge 0, relaxing in HSE06 led to another structure, with a move of 0.5 Å, so that has no value.", "In r²SCAN, the other charge is the stable one after that hop."], "note_on_the_runs": "A run of rough relaxations has up to four, with the time of all and the steps of the longest.", "run_times": ["rough r²SCAN relaxations of a search, in our DFT code, 43 runs (174 atoms): 73 to 1,849 s each on 4 vCPUs (AMD EPYC, Intel Xeon).", "relaxations with a learned potential, and not DFT, 2 runs (174 atoms): 6 s each on one shared H100.", "r²SCAN relaxation and single point, in our DFT code, 6 runs (174 atoms): 142 to 355 s each on 8 vCPUs (AMD EPYC, Intel Xeon).", "single points in HSE06, DD-PBE0, HISS, with the search for lower states, in our DFT code, 3 runs (174 atoms): 38 to 124 s each on one H100.", "HSE06 relaxation and single point, in our DFT code, 3 runs (174 atoms): 23 to 67 s each on one H100.", "r²SCAN force constants by finite differences, in our DFT code, 3 runs (174 atoms): 161 to 580 s each on 8 vCPUs (AMD EPYC, Intel Xeon).", "the molecule O₂ in each method, in our DFT code (2 atoms): 44 s on one H200.", "the molecule H₂ in each method, in our DFT code (2 atoms): 41 s on one H200.", "single points in HSE06, DD-PBE0, HISS, with the search for lower states, in our DFT code (174 atoms): 733 s on 16 vCPUs (AMD EPYC).", "HSE06 relaxation and single point, in our DFT code (174 atoms): 529 s on 16 vCPUs (Intel Xeon).", "single points in r²SCAN, HSE06, DD-PBE0, HISS, with the search for lower states, in our DFT code (174 atoms): 7,914 s on 32 vCPUs (Intel Xeon).", "single points in HSE06, with the search for lower states, in our DFT code (174 atoms): 40 s on one H100."]}